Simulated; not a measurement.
{"property": "hyperfine couplings of a paramagnetic defect, as ESR and ENDOR would see them", "host": "silicon", "formula": "Si", "defect": "Sb on a site of Si next to an interstitial C", "symbol": "Sb_Si–C_i", "charge": 2, "spin_S": "1/2", "method": "Every coupling is calculated by DFT, and not measured, in the plane-wave PAW program VASP 6.6.1 (a patched build), with the tensors as in Szász, Hornos, Marsman and Gali (Phys. Rev. B 88, 075202). Each is under its method's name: the screened hybrid HSE06; DD-PBE0, an unscreened hybrid with a share of 1/ε∞ = 0.089 of exact exchange (with ε∞ from HSE06 in our DFT code); the meta-GGA r²SCAN; or the GGA PBEsol. With less exact exchange a trapped carrier tends to spread further. The cell has 216 sites, on r²SCAN's lattice from our DFT code, with the Γ point alone, a cutoff of 400 eV and the PAW files C, Sb_d_GW and Si_GW. The starting structure and the spin came from an earlier search over sites, shapes and spins, in r²SCAN and HSE06 in our DFT code. HSE06 relaxed it at that spin, aiming at forces under 0.05 eV/Å. Each method was then made self-consistent at that one structure and spin, from HSE06's orbitals. To show the one k-point's error, which is probably smaller in the hybrids, PBEsol was also run on a 2×2×2 Monkhorst–Pack mesh. The contact term includes VASP's perturbative term for the core's polarisation at C, which VASP finds with a GGA's potential in every method. It leaves out the frozen core's polarisation at Sb and Si. The calculation is scalar-relativistic, with no spin–orbit coupling, and so has no g shift and no orbital term. It has no vibrations either. Nuclear spins, moments and abundances are from EasySpin's table, after Stone (IAEA INDC(NDS)-0658 and 0650).", "lab_check": "For nuclei other than transition-metal guests' own, the method passed its check against 73 measured couplings of 45 centres: HSE06's median error in a coupling's size was 7%, with 65 within 30%. DD-PBE0's was 7%, r²SCAN's 10% and PBEsol's 19%. HSE06's median error in 16 measured quadrupole couplings' sizes was 8%, and 58 of 71 centres had the point group of their source's model. Signs weren't checked, and many of the measured values were read from abstracts or from others' tables. Another 8 measured centres have no finished calculation.", "known_error": "In tests in HSE06 on a few centres, the largest coupling of the atom with the most spin changed by up to 7% in a cell twice as large (5 centres, in SiC, AlN, Si₃N₄ and HfO₂), by up to 3% with a higher cutoff and finer grids (9 centres), and by under 1% when relaxed further (10). In the first two of those tests, weaker couplings changed by up to 11% and 6%. All of those were at the Γ point. For five more centres in smaller cells of InGaZnO₄, In₂O₃ and ZnO, three of them at a mean-value point, the higher cutoff and finer grids changed none by over 4%. In narrower gaps the spin reaches further, and the errors are larger: for Se⁺ in Si, in PBEsol, 512 sites on a mesh changed the nearest Si's coupling by about 20%, and a weaker one by over a factor of two. Each PAW file was tested on a few small radicals or free ions, against all-electron X2C in PySCF in the same functional, with the coupling's operator by our own code. Each isotope below has VASP's error in a for the worst test with s-like spin, and for the worst with pure p or d spin, whose a comes from polarisation alone, where there was such a test. Those errors are percentages of the all-electron HSE06 value, and a positive one lies on the side away from zero. With p or d spin, much of r²SCAN's and PBEsol's difference from HSE06 in a is this error in the core's treatment, so b and the atoms' spins compare the functionals more fairly. The field gradients weren't tested in that way. Quadrupole couplings of B, Zn, Ga, Ge and In may be somewhat off. Searching 61 defects again, with three times the random moves, found a lower state at 7 of their 183 stable charges (4%).", "definitions": "Couplings are for H = S·A·I, with the state's whole spin S, and include the sign of the isotope's magnetic moment. The isotropic part a is the contact term. The axial part b is half of the dipolar principal value of largest size, so an axial tensor has a + 2b along its axis and a − b across it. At g = 2, 28.0 MHz splits a line by 1 mT. Vzz is the electric field gradient's principal value of largest size, and η is |Vxx − Vyy|/|Vzz|. In the methods other than HSE06, b and Vzz are from the principal values whose axes lie nearest to HSE06's. An atom's spin is the net spin, in electrons, of all the space that is nearer to it than to any other atom, so a vacancy's is shared among its neighbours. The parts by angular momentum are those within its PAW sphere, which misses much of a diffuse orbital and can take in some of a neighbour's. Places are in Å from the defect's middle. They and the axes are in the Cartesian frame of the primitive cell below. A small v is a vacancy.", "notes": ["In PBEsol most of the spin has spread or moved to other atoms than HSE06's, as when the level falls in a band, so the values there aren't of the same state."], "structure_in_HSE06": {"in_words": "One C lies between the sites, with 3 Si at 1.77 to 1.85 Å. One Sb lies on a 4-fold site of Si, with 4 Si at 2.57 to 2.68 Å. Those two atoms are 3.86 Å apart.", "atoms_as_element_x_y_z_spin": ["C -1.31 1.32 -0.52 0.55", "Sb 1.31 -1.32 0.52 0.00", "Si -1.25 1.25 1.25 0.01", "Si -0.12 0.13 -1.22 0.01", "Si -2.56 2.56 -1.06 0.02", "Si 2.92 0.02 2.01 0.00", "Si -0.02 -2.92 2.02 0.00", "Si 2.87 -2.87 -0.91 0.00", "Si -1.23 4.04 -2.28 0.04", "Si -4.04 1.22 -2.28 0.04"]}, "spin_on_all_atoms_by_element": {"HSE06": {"C": 0.55, "Sb": 0.0, "Si": 0.45}, "DD-PBE0": {"C": 0.4, "Sb": 0.0, "Si": 0.6}, "r²SCAN": {"C": 0.47, "Sb": 0.0, "Si": 0.53}, "PBEsol": {"C": 0.13, "Sb": 0.0, "Si": 0.86}, "PBEsol on the mesh": {"C": 0.36, "Sb": 0.0, "Si": 0.64}}, "isotopes": {"¹³C": {"I": "1/2", "γ/2π_MHz/T": 10.708, "natural_abundance_percent": 1.07, "tests_on_radicals": {"with s-like spin": {"all_electron_a_in_HSE06_MHz": 288, "VASP's_error_percent": {"HSE06": 1, "r²SCAN": 9, "PBEsol": 5}}, "with pure p spin": {"all_electron_a_in_HSE06_MHz": 83.2, "VASP's_error_percent": {"HSE06": 5, "r²SCAN": 40, "PBEsol": 19}}, "VASP's_error_in_b_in_HSE06_percent": 3}}, "¹²¹Sb": {"I": "5/2", "γ/2π_MHz/T": 10.255, "Q_barn": -0.543, "natural_abundance_percent": 57.21, "tests_on_radicals": {"with s-like spin": {"all_electron_a_in_HSE06_MHz": 2781, "VASP's_error_percent": {"HSE06": 3, "r²SCAN": -2, "PBEsol": 7}}, "with pure p spin": {"all_electron_a_in_HSE06_MHz": -213, "VASP's_error_percent": {"HSE06": 0, "r²SCAN": 128, "PBEsol": -37}}, "VASP's_error_in_b_in_HSE06_percent": 0}}, "²⁹Si": {"I": "1/2", "γ/2π_MHz/T": -8.465, "natural_abundance_percent": 4.6832, "tests_on_radicals": {"with s-like spin": {"all_electron_a_in_HSE06_MHz": -416, "VASP's_error_percent": {"HSE06": 1, "r²SCAN": -5, "PBEsol": 2}}, "with pure p spin": {"all_electron_a_in_HSE06_MHz": -145, "VASP's_error_percent": {"HSE06": 3, "r²SCAN": -15, "PBEsol": 8}}, "VASP's_error_in_b_in_HSE06_percent": -1}}}, "about_the_shells": "No symmetry was imposed on the runs. The approximate point group has those of the crystal's operations that keep the nearby atoms within 0.07 Å (0.2 Å in a flexible network, if its bonds match), and the main spins and their couplings within 15%, in HSE06 or on a mesh if one was run. Spins and tensors are averaged over it, since the supercell and its k-point often have less symmetry than the defect. Where they split like nuclei by more than that, the group found is too low. A shell is the nuclei of one element that lie about as far from the defect's middle and whose principal values match within about 5% of the largest, by symmetry or by chance. Its values are their mean, and its place, neighbours and axis are those of one of them. Only the defect's own atoms, those with the most spin and the most strongly coupled are given, and none that lies nearly as close to the defect's image in the next cell. The values are for one frozen structure, whose spin can be gathered on fewer atoms than ESR finds. A real centre that hops or tunnels between like distortions shows their average, and one on another of the host's sites may differ.", "approximate_point_group": "Cs", "shells": [{"nucleus": "¹³C", "count": 1, "role": "the defect's own and the one with the most spin in HSE06", "place_Å": "-1.31 1.32 -0.52", "neighbours": "3 Si at 1.77 to 1.85 Å", "spin_on_each_atom": {"HSE06": 0.546, "DD-PBE0": 0.397, "r²SCAN": 0.474, "PBEsol": 0.134, "PBEsol on the mesh": 0.357}, "spin_in_its_sphere_in_HSE06": {"s": 0.017, "p": 0.278}, "isotropic_a_MHz": {"HSE06": 55.7, "DD-PBE0": 34.2, "r²SCAN": 83.7, "PBEsol": 10.1, "PBEsol on the mesh": 28.8}, "core's_part_of_a_in_HSE06_MHz": -58.1, "axial_b_MHz": {"HSE06": 48.8, "DD-PBE0": 36.0, "r²SCAN": 43.8, "PBEsol": 11.7, "PBEsol on the mesh": 31.6}, "principal_values_in_HSE06_MHz": [153, 6.98, 6.66], "axis_of_b_in_HSE06": "0.71 0.71 0.00"}, {"nucleus": "¹²¹Sb", "count": 1, "role": "the defect's own", "place_Å": "1.31 -1.32 0.52", "from_the_nearest_atom_with_the_most_spin_Å": 3.86, "neighbours": "4 Si at 2.57 to 2.68 Å", "spin_on_each_atom": {"HSE06": 0.001, "DD-PBE0": 0.0, "r²SCAN": 0.0, "PBEsol": 0.001, "PBEsol on the mesh": 0.003}, "spin_in_its_sphere_in_HSE06": {"p": -0.001, "d": 0.001}, "isotropic_a_MHz": {"HSE06": -17.5, "DD-PBE0": -16.4, "r²SCAN": -18.3, "PBEsol": -10.7, "PBEsol on the mesh": -15.7}, "axial_b_MHz": {"HSE06": 0.79, "DD-PBE0": 0.68, "r²SCAN": 0.86, "PBEsol": -0.42, "PBEsol on the mesh": 0.47}, "principal_values_in_HSE06_MHz": [-18.3, -18.2, -15.9], "axis_of_b_in_HSE06": "-0.21 0.21 0.95", "quadrupole_coupling_eQVzz/h_MHz": {"HSE06": -49.0, "DD-PBE0": -46.3, "r²SCAN": -44.4, "PBEsol": -42.0, "PBEsol on the mesh": -43.1}, "η_in_HSE06": 0.24}, {"nucleus": "²⁹Si", "count": 2, "place_Å": "-2.75 -0.24 2.13", "from_the_nearest_atom_with_the_most_spin_Å": 3.39, "neighbours": "4 Si at 2.29 to 2.36 Å", "spin_on_each_atom": {"HSE06": 0.039, "DD-PBE0": 0.031, "r²SCAN": 0.035, "PBEsol": 0.011, "PBEsol on the mesh": 0.033}, "spin_in_its_sphere_in_HSE06": {"s": 0.004, "p": 0.017, "d": 0.001}, "isotropic_a_MHz": {"HSE06": -32.4, "DD-PBE0": -30.5, "r²SCAN": -35.8, "PBEsol": -18.1, "PBEsol on the mesh": -30.3}, "axial_b_MHz": {"HSE06": -5.71, "DD-PBE0": -4.16, "r²SCAN": -4.8, "PBEsol": -1.12, "PBEsol on the mesh": -4.57}, "principal_values_in_HSE06_MHz": [-43.8, -27.0, -26.4], "axis_of_b_in_HSE06": "-0.51 -0.48 0.72"}, {"nucleus": "²⁹Si", "count": 1, "place_Å": "-0.12 0.13 -1.22", "from_the_nearest_atom_with_the_most_spin_Å": 1.82, "neighbours": "1 C at 1.82 Å, 2 Si at 2.33 Å and 1 Sb at 2.68 Å", "spin_on_each_atom": {"HSE06": 0.012, "DD-PBE0": 0.017, "r²SCAN": 0.008, "PBEsol": 0.014, "PBEsol on the mesh": 0.022}, "spin_in_its_sphere_in_HSE06": {"s": -0.004, "p": -0.01, "d": 0.013}, "isotropic_a_MHz": {"HSE06": 38.5, "DD-PBE0": 26.5, "r²SCAN": 32.6, "PBEsol": 8.01, "PBEsol on the mesh": 17.6}, "axial_b_MHz": {"HSE06": -0.45, "DD-PBE0": 0.12, "r²SCAN": -0.47, "PBEsol": 0.54, "PBEsol on the mesh": 0.32}, "principal_values_in_HSE06_MHz": [39.3, 38.7, 37.6], "axis_of_b_in_HSE06": "0.23 -0.23 0.94"}, {"nucleus": "²⁹Si", "count": 1, "place_Å": "-1.25 1.25 1.25", "from_the_nearest_atom_with_the_most_spin_Å": 1.77, "neighbours": "1 C at 1.77 Å and 2 Si at 2.29 Å", "spin_on_each_atom": {"HSE06": 0.009, "DD-PBE0": 0.01, "r²SCAN": 0.005, "PBEsol": 0.006, "PBEsol on the mesh": 0.015}, "spin_in_its_sphere_in_HSE06": {"s": -0.004, "p": -0.01, "d": 0.015}, "isotropic_a_MHz": {"HSE06": 38.2, "DD-PBE0": 22.9, "r²SCAN": 26.8, "PBEsol": 5.69, "PBEsol on the mesh": 17.1}, "axial_b_MHz": {"HSE06": 0.22, "DD-PBE0": 0.16, "r²SCAN": 0.49, "PBEsol": -0.12, "PBEsol on the mesh": -0.43}, "principal_values_in_HSE06_MHz": [38.6, 38.0, 37.9], "axis_of_b_in_HSE06": "0.71 0.71 0.00"}, {"nucleus": "²⁹Si", "count": 2, "place_Å": "-4.04 1.22 -2.28", "from_the_nearest_atom_with_the_most_spin_Å": 3.25, "neighbours": "4 Si at 2.34 to 2.36 Å", "spin_on_each_atom": {"HSE06": 0.038, "DD-PBE0": 0.036, "r²SCAN": 0.037, "PBEsol": 0.019, "PBEsol on the mesh": 0.034}, "spin_in_its_sphere_in_HSE06": {"s": 0.003, "p": 0.016, "d": 0.001}, "isotropic_a_MHz": {"HSE06": -25.6, "DD-PBE0": -18.6, "r²SCAN": -25.3, "PBEsol": -7.36, "PBEsol on the mesh": -17.7}, "axial_b_MHz": {"HSE06": -5.54, "DD-PBE0": -5.22, "r²SCAN": -5.35, "PBEsol": -2.84, "PBEsol on the mesh": -4.53}, "principal_values_in_HSE06_MHz": [-36.7, -20.5, -19.8], "axis_of_b_in_HSE06": "0.61 0.54 0.57"}, {"nucleus": "²⁹Si", "count": 1, "place_Å": "-2.56 2.56 -1.06", "from_the_nearest_atom_with_the_most_spin_Å": 1.85, "neighbours": "1 C at 1.85 Å and 3 Si at 2.34 to 2.43 Å", "spin_on_each_atom": {"HSE06": 0.016, "DD-PBE0": 0.022, "r²SCAN": 0.013, "PBEsol": 0.017, "PBEsol on the mesh": 0.027}, "spin_in_its_sphere_in_HSE06": {"s": -0.004, "p": -0.006, "d": 0.011}, "isotropic_a_MHz": {"HSE06": 31.3, "DD-PBE0": 21.3, "r²SCAN": 24.8, "PBEsol": 5.85, "PBEsol on the mesh": 13.6}, "axial_b_MHz": {"HSE06": -0.95, "DD-PBE0": -1.8, "r²SCAN": -1.14, "PBEsol": -1.74, "PBEsol on the mesh": -1.98}, "principal_values_in_HSE06_MHz": [32.9, 31.6, 29.4], "axis_of_b_in_HSE06": "0.71 0.71 0.00"}, {"nucleus": "²⁹Si", "count": 2, "place_Å": "1.54 1.34 -2.31", "from_the_nearest_atom_with_the_most_spin_Å": 3.36, "neighbours": "4 Si at 2.33 to 2.36 Å", "spin_on_each_atom": {"HSE06": 0.036, "DD-PBE0": 0.034, "r²SCAN": 0.035, "PBEsol": 0.018, "PBEsol on the mesh": 0.032}, "spin_in_its_sphere_in_HSE06": {"s": 0.003, "p": 0.015, "d": 0.001}, "isotropic_a_MHz": {"HSE06": -20.3, "DD-PBE0": -14.9, "r²SCAN": -21.0, "PBEsol": -6.36, "PBEsol on the mesh": -14.5}, "axial_b_MHz": {"HSE06": -5.2, "DD-PBE0": -4.88, "r²SCAN": -5.08, "PBEsol": -2.67, "PBEsol on the mesh": -4.3}, "principal_values_in_HSE06_MHz": [-30.7, -15.3, -14.9], "axis_of_b_in_HSE06": "0.61 0.55 -0.57"}], "agreement_between_methods": {"about": "Each is against HSE06. The overlap is 1 − Σ|s − s′|/Σ(|s| + |s′|) over all atoms, and is 1 where their spins are the same. The counts and the mean are over the shells above that have a principal value of 5 MHz or more in HSE06, and the mean is of the changes' sizes, in the principal value whose axis lies nearest to that of HSE06's largest.", "DD-PBE0": {"overlap_of_the_atoms'_spins": 0.82, "shells_with_the_same_sign_of_a": "8 of 8", "same_strongest_shell": true, "mean_change_in_the_largest_principal_value_percent": 24}, "r²SCAN": {"overlap_of_the_atoms'_spins": 0.9, "shells_with_the_same_sign_of_a": "8 of 8", "same_strongest_shell": true, "mean_change_in_the_largest_principal_value_percent": 10}, "PBEsol": {"overlap_of_the_atoms'_spins": 0.43, "shells_with_the_same_sign_of_a": "8 of 8", "same_strongest_shell": true, "mean_change_in_the_largest_principal_value_percent": 67}}, "host_crystal": {"space_group": "Fd-3m", "primitive_cell_Å": ["0.0000 2.7221 -2.7221", "-2.7221 -2.7221 0.0000", "0.0000 2.7221 2.7221"], "supercell_matrix": [[-3, -6, -3], [-3, 0, 3], [-3, 0, -3]], "nearest_image_Å": 16.3}, "run_times": ["a rough start in PBEsol or PBEsol+U, an HSE06 relaxation, and the couplings in HSE06 and then in the three other methods, and in PBEsol on a mesh, in VASP (217 atoms): 8,748 s on 32 vCPUs (AMD EPYC)."]}